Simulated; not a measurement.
{"formula": "Mo2Se3S", "space_group": "P-6m2", "property": "relaxed structure and formation energy", "method": {"name": "r²SCAN+rVV10", "program": "dft", "known_error": "On layered crystals in our tests, it missed measured formation enthalpies by 0.08 eV per atom and volumes by 1.9% on average. Its competing phases and elements may have used one too. Put on one zero, their energies agreed within 0.13 meV per atom in nine of ten, but about one magnetic run in fifty ended in another state."}, "notes": ["The hull is built from a list of measured and predicted phases of these elements, in the same method. Most of those were relaxed by a learned potential and then loosely by DFT, which in a few left the potential's cell as it was.", "In our tests the cohesive energies of 22 transition metals missed by 0.4 eV per atom on average, and a compound carries its elements' errors in proportion.", "A label such as Mo1 counts that element's sites, in the structure's order.", "The formation energy is relative to bcc Mo, trigonal Se and orthorhombic S₈."], "caution": "Some of these results are doubtful; see the notes after them.", "values": {"formation_energy_eV_per_atom": -0.805, "energy_above_hull_meV_per_atom": 9, "cohesive_energy_eV_per_atom": 4.67, "band_gap_eV": 0.44, "gap_is_direct": false, "least_direct_gap_eV": 0.68, "density_g_per_cm3": 6.39, "volume_Å3_per_atom": 19.97, "magnetic_order": "none", "dimensions_of_bonding": 2, "is_polar": false, "nearest_neighbours_Å": {"Mo–S": 2.43, "Mo–Se": 2.52}, "neighbours": {"Mo1": "6 S at 2.43 Å and 6 Mo at 3.27 Å [MoS₆ trigonal prism]", "Mo2 and Mo3": "6 Se at 2.52 Å and 6 Mo at 3.27 Å [MoSe₆ trigonal prism]", "Se1, Se2 and Se3": "3 Mo at 2.52 Å", "S": "3 Mo at 2.43 Å"}, "lowest_mixture_of_other_formulas": [{"formula": "Mo3Se4S2", "space_group": "Cmcm", "share_of_atoms": 0.75, "formation_energy_eV_per_atom": -0.834, "structure_is_from": "our own calculations"}, {"formula": "MoSe2", "space_group": "R3m", "share_of_atoms": 0.25, "formation_energy_eV_per_atom": -0.754, "structure_is_from": "the Materials Project"}], "energy_above_that_mixture_meV_per_atom": 9}, "structure": {"cell": {"a": 3.27, "c": 25.868}, "sites": [["Mo", "1a", 0, 0, 0], ["Mo", "1b", 0, 0, 0.5], ["Mo", "2h", "1/3", "2/3", 0.2456], ["Se", "2g", 0, 0, 0.1811], ["Se", "2g", 0, 0, 0.3102], ["Se", "2h", "1/3", "2/3", 0.4355], ["S", "2h", "1/3", "2/3", 0.059]], "relaxed_in": "r²SCAN+rVV10", "before_relaxation": {"source": "a calculated one from the Alexandria database", "space_group": "P3m1", "cell": {"a": 3.289, "c": 28.844}, "sites": [["Mo", "1a", 0, 0, 0], ["Mo", "1a", 0, 0, 0.4976], ["Mo", "1b", "1/3", "2/3", 0.2469], ["Mo", "1b", "1/3", "2/3", 0.7489], ["Se", "1a", 0, 0, 0.1884], ["Se", "1a", 0, 0, 0.3053], ["Se", "1a", 0, 0, 0.6904], ["Se", "1a", 0, 0, 0.8073], ["Se", "1b", "1/3", "2/3", 0.4391], ["Se", "1b", "1/3", "2/3", 0.556], ["S", "1b", "1/3", "2/3", 0.0532], ["S", "1b", "1/3", "2/3", 0.9468]]}}, "notes_on_the_results": {"notes": ["DFT reaches this structure both by itself and after a learned potential has taken the relaxation's first steps. No distortion of lower symmetry was looked for, except any that an order of spins or orbitals brings, so the crystal may be unstable against one.", "With a gap as narrow as this crystal's, r²SCAN+rVV10 can put the wrong valley lowest, as it does in Ge.", "The crystal's relaxation began in space group P3m1 with 12 atoms in the primitive cell, and ended within 0.03 Å of the higher symmetry of space group P-6m2.", "Through its 6 S, Mo1 shares edges with 6 Mo. Through their 6 Se, Mo2 and Mo3 each share edges with 6 Mo.", "The strongest bonds, judged by their lengths, form layers, and the shortest contact between those is Se–S at 3.68 Å.", "Another structure of this formula, one from the Materials Project in space group P3m1, lies 19 meV per atom above the crystal.", "No moments survive from a start with parallel spins.", "The band gap is indirect, from Γ to K. The least direct gap lies at K.", "In r²SCAN+rVV10, a gap as narrow as this crystal's is often half the real one, or less."]}, "run_times": {"relaxation_and_ground_state": ["The learned potential PET-MAD, first guess at the structure, which DFT may not use (12 atoms): 11 s on 4 vCPUs (Intel Xeon).", "r²SCAN+rVV10 single point, 4 runs (12 atoms): from 17 s (49 k-points, spin-polarised) to 27 s (288 k-points) on 4 vCPUs (AMD EPYC), summing to 86 s.", "r²SCAN+rVV10 relaxation, 3 runs (12 atoms): from 9 s (144 k-points, 2 steps) to 18 s (144 k-points, 7 steps) on 16 vCPUs (AMD EPYC), summing to 39 s.", "r²SCAN+rVV10 relaxation, 2 runs (12 atoms, 49 k-points): 16 s (5 steps) and 17 s (6 steps) on 4 vCPUs (AMD EPYC).", "r²SCAN+rVV10 single point with band energies (12 atoms, 200 k-points, bands at 79 k-points): 16 s on 16 vCPUs (AMD EPYC).", "r²SCAN+rVV10 single point with band energies (12 atoms, 200 k-points, bands at 27 k-points): 26 s on 4 vCPUs (AMD EPYC).", "Together these used 25 vCPU-minutes."]}}